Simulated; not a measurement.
{"formula": "K2SrCdBi2", "space_group": "Pmc2_1", "property": "electric field gradients and quadrupole couplings", "method": {"name": "r²SCAN+rVV10", "program": "dft", "known_error": "In our tests on 74 crystals, 83 quadrupole couplings of various elements lay typically 10% from the measured ones, and within 25% four times in five, though small ones can be far off."}, "notes": ["The gradients are for atoms at rest. Vzz is the tensor's principal value of largest size. A coupling is the size of eQVzz/h, for the isotope's tabulated quadrupole moment Q (Stone, IAEA, INDC(NDS)-0833, 2021, and for Bi arXiv:2503.19488). A site's number counts its element's sites in the structure's order. The gradients are calculated with harder PAW data than usual, which can change the gradients at elements other than Bi by about a tenth.", "Spin–orbit coupling is left out, which can move the gradients at and beside Bi. In our tests it moved some heavy elements' by next to nothing, and Bi's in Bi₂Se₃ by over half.", "The remaining notes are on the crystal's structure and ground state.", "Without spin–orbit coupling, the gap in r²SCAN+rVV10 of a compound of Pb, Bi or Po can be far wider than the real one, as it is in PbTe and Bi₂Te₃.", "With spin–orbit coupling a gap in r²SCAN+rVV10 is usually too narrow, so it needn't be nearer the real one than the gap without."], "caution": "Some of these results are doubtful; see the notes after them.", "values": {"sites": {"K1": {"Vzz_1e21_V_per_m2": -1.38, "asymmetry": 0.85, "isotope": "39K", "quadrupole_coupling_size_MHz": 2.01, "highest_NQR_line_MHz": 1.12}, "K2": {"Vzz_1e21_V_per_m2": 1.51, "asymmetry": 0.35, "isotope": "39K", "quadrupole_coupling_size_MHz": 2.2, "highest_NQR_line_MHz": 1.12}, "Sr": {"Vzz_1e21_V_per_m2": 1.93, "asymmetry": 0.04, "isotope": "87Sr", "quadrupole_coupling_size_MHz": 14.2, "highest_NQR_line_MHz": 2.37}, "Cd": {"Vzz_1e21_V_per_m2": -3.97, "asymmetry": 0.97}, "Bi1": {"Vzz_1e21_V_per_m2": -44.0, "asymmetry": 0.7, "Vzz_axis": "at 88° to its shortest bond (to Cd)", "isotope": "209Bi", "quadrupole_coupling_size_MHz": 449, "highest_NQR_line_MHz": 71.7}, "Bi2": {"Vzz_1e21_V_per_m2": -44.3, "asymmetry": 0.99, "isotope": "209Bi", "quadrupole_coupling_size_MHz": 452, "highest_NQR_line_MHz": 69.1}}}, "structure": {"cell": {"a": 5.033, "b": 10.001, "c": 8.319}, "sites": [["K", "2a", 0, 0.1631, 0], ["K", "2b", 0.5, 0.0756, 0.3155], ["Sr", "2a", 0, 0.4559, 0.347], ["Cd", "2b", 0.5, 0.3239, 0.6921], ["Bi", "2a", 0, 0.1821, 0.59], ["Bi", "2b", 0.5, 0.3882, 0.0629]], "relaxed_in": "r²SCAN+rVV10", "starting_structure": "a calculated one, made by putting other elements into a structure from the Materials Project or the Crystallography Open Database and relaxing it with the learned potential PET-OMat"}, "ground_state": {"method": "r²SCAN+rVV10", "program": "dft", "energy_above_hull_meV_per_atom": 0, "magnetic_order": "none"}, "notes_on_the_results": {"notes": ["By Löwdin's projections, Bi1's p orbital along the axis of Vzz holds 1.61 electrons, and the two across it 1.45 each on average; Bi2's p orbital along the axis of Vzz holds 1.50 electrons, and the two across it 1.41 each on average. These counts move charge from anions to cations, so they compare only between sites with like neighbours, and to about 0.03 electron. In our tests an imbalance of under 0.2 electron followed the gradient poorly.", "Where the asymmetry is near 1, Vzz's sign and axis say little."]}, "run_times": {"this_property": ["r²SCAN+rVV10 single point with electric field gradients (12 atoms, 96 k-points, 800 eV cutoff): 2.6 min on 4 vCPUs (Intel Xeon).", "r²SCAN+rVV10 single point (12 atoms, 96 k-points): 2.0 min on 4 vCPUs (Intel Xeon).", "Together these used 18 vCPU-minutes."]}}